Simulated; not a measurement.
{"formula": "RbLi2AsI6", "space_group": "R-3", "property": "Bader charges", "method": {"name": "r²SCAN+rVV10, with Bader's analysis of the density", "program": "our DFT code", "known_error": "In our tests on over 100 crystals, our DFT code's and VASP's mean charges of an element differed by 0.01 e in the median, and by about 0.3 e at most, in perchlorates, where our DFT code's match a calculation with all the electrons."}, "notes": ["A Bader charge is not an oxidation state: in a salt it's usually smaller, and in an alloy it also counts how the atoms share the space.", "Our own script averages the atoms' charges, and gives any maximum of the density on a bond between two like atoms of a non-metal or metalloid to those atoms.", "The values leave out spin–orbit coupling.", "The remaining notes are on the crystal's structure and ground state.", "The gap of a halide in r²SCAN+rVV10 is typically 25 to 35% too narrow, by our tests.", "With spin–orbit coupling a gap in r²SCAN+rVV10 is usually too narrow, so it needn't be nearer the real one than the gap without."], "structure": {"cell": {"a": 7.29, "c": 25.491}, "sites": [["Rb", "3a", 0, 0, 0], ["Li", "6c", 0, 0, 0.1666], ["As", "3b", 0, 0, 0.5], ["I", "18f", 0.0096, 0.3269, 0.4351]], "relaxed_in": "r²SCAN+rVV10", "starting_structure": "a calculated one from the Alexandria database"}, "values": {"mean_charges_e": {"Rb": 0.84, "Li": 0.91, "As": 0.69, "I": -0.56}, "mean_basin_volumes_Å3": {"Rb": 30.1, "Li": 4.1, "As": 18.2, "I": 49.1}}, "ground_state": {"method": "r²SCAN+rVV10", "program": "our DFT code", "energy_above_hull_meV_per_atom": 39, "magnetic_order": "none"}, "notes_on_the_results": {"notes": ["The basins leave out 10% of the cell, where the density is under 0.001 electrons per bohr³."]}, "run_times": {"this_property": ["Our DFT code, r²SCAN+rVV10 single point with Bader charges (10 atoms, 100 k-points): 24 s on 4 vCPUs (AMD EPYC)."]}}